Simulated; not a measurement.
{"formula": "ZrNiZn4", "space_group": "Pmma", "property": "Bader charges", "method": {"name": "r²SCAN, with Bader's analysis of the density", "program": "our DFT code", "known_error": "In our tests on over 100 crystals, our DFT code's and VASP's mean charges of an element differed by 0.01 e in the median, and by about 0.3 e at most, in perchlorates, where our DFT code's match a calculation with all the electrons."}, "notes": ["Sites are numbered by element in the order of the structure's list, and are given only where an element's atoms differ by 0.05 e or more.", "A Bader charge is not an oxidation state: in a salt it's usually smaller, and in an alloy it also counts how the atoms share the space.", "Our own script averages the atoms' charges, and gives any maximum of the density on a bond between two like atoms of a non-metal or metalloid to those atoms.", "Electrons between the atoms, as in an electride, count as an atom's unless the density has a maximum there."], "structure": {"cell": {"a": 6.717, "b": 4.017, "c": 6.59}, "sites": [["Zr", "2e", 0.25, 0, 0.3799], ["Ni", "2e", 0.25, 0, 0.7612], ["Zn", "2a", 0, 0, 0], ["Zn", "2f", 0.25, 0.5, 0.0453], ["Zn", "4j", 0.0555, 0.5, 0.6837]], "relaxed_in": "r²SCAN", "starting_structure": "a calculated one from the Alexandria database"}, "values": {"mean_charges_e": {"Zr": 1.52, "Ni": -0.73, "Zn": -0.2}, "charges_of_unlike_sites_e": {"Zn1": -0.08, "Zn2": -0.14, "Zn3": -0.28}, "mean_basin_volumes_Å3": {"Zr": 15.3, "Ni": 14.2, "Zn": 14.8}}, "ground_state": {"method": "r²SCAN", "program": "our DFT code", "energy_above_hull_meV_per_atom": 25, "magnetic_order": "none"}, "run_times": {"this_property": ["Our DFT code, r²SCAN single point with Bader charges (12 atoms, 504 k-points): 71 s on 4 vCPUs (AMD EPYC)."]}}